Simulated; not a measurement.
{"formula": "MgZnInBr5", "space_group": "C2/c", "property": "orbital make-up of the electronic states", "method": {"name": "r²SCAN+rVV10, with Löwdin's projections of the states", "program": "our DFT code", "known_error": "In our tests on 61 crystals, our DFT code and VASP agreed within 0.05 eV on a centre and 1 point on a share nine times in ten, but another choice of orbitals often changes a share by 10 to 60% of itself, and typically moves a centre by 0.1 eV, or by 0.3 for an early metal's d and 0.7 for a metal's p."}, "notes": ["Our DFT code projects the states on free atoms' orbitals, made orthogonal by Löwdin's method, and our own script averages over energy, so counts and shares are approximate.", "A shell's centre is the mean energy of the middle 80% of its filled states, over all its element's atoms, and its marks are the means around their 10% and 90% points. Its count includes its share of the bonds, so a formally empty shell has one too.", "In our tests against measurement (in arXiv:1505.05245 and arXiv:2007.11150), r²SCAN put the d states of Zn and Cd 1.6 to 3.2 eV too high.", "Energies are from the valence-band top, and states are counted down to −17 eV. A shell may have gaps between its marks, so its centre is a mean and needn't be a level. Weight in a distant band can pull a mark far out, and the centre too.", "The shares of the highest filled and the lowest empty state are means over any states that are degenerate with them. Those within 0.3 eV can differ, since a flatter band nearby can outweigh that state.", "The rest of the states lies in shells that aren't named, such as most elements' outer s, or in no orbital, as between the atoms. At the lowest empty state it is so large that the named shells are a poor description. Most metals' empty p shells aren't projected on, so their neighbours' counts and shares take in part of that weight.", "These states are calculated without spin–orbit coupling, which would split Br 4p and In 5p.", "The remaining notes are on the crystal's structure and ground state.", "The gap of a halide in r²SCAN+rVV10 is typically 25 to 35% too narrow, by our tests."], "structure": {"cell": {"a": 9.008, "b": 11.874, "c": 9.554, "beta": 111.99}, "sites": [["Mg", "4a", 0, 0, 0], ["Zn", "4e", 0, 0.3163, 0.25], ["In", "4e", 0, 0.6534, 0.25], ["Br", "4e", 0, 0.922, 0.25], ["Br", "8f", 0.1204, 0.2045, 0.111], ["Br", "8f", 0.1914, 0.4273, 0.449]], "relaxed_in": "r²SCAN+rVV10", "starting_structure": "a calculated one from the Alexandria database"}, "values": {"filled_shells": {"Zn 3d": {"electrons_per_atom": 10.0, "centre_eV": -6.53, "lower_mark_eV": -6.6, "upper_mark_eV": -5.9}, "In 5s": {"electrons_per_atom": 2.0, "centre_eV": -2.12, "lower_mark_eV": -4.4, "upper_mark_eV": -0.2}, "In 5p": {"electrons_per_atom": 0.8, "centre_eV": null, "lower_mark_eV": null, "upper_mark_eV": -1.9}, "Br 4p": {"electrons_per_atom": 5.6, "centre_eV": -2.52, "lower_mark_eV": -4.5, "upper_mark_eV": -1.3}}, "shares_within_0.3_eV_of_the_valence_band_top_percent": {"Br 4p": 49, "In 5s": 48, "the rest": 2}, "shares_within_0.3_eV_of_the_conduction_band_bottom_percent": {"In 5p": 57, "Br 4p": 8, "In 5s": 1, "the rest": 34}, "shares_of_the_highest_filled_state_percent": {"Br 4p": 50, "In 5s": 48, "the rest": 1}, "shares_of_the_lowest_empty_state_percent": {"In 5p": 45, "Br 4p": 8, "In 5s": 1, "the rest": 46}}, "ground_state": {"method": "r²SCAN+rVV10", "program": "our DFT code", "energy_above_hull_meV_per_atom": 41, "magnetic_order": "none"}, "notes_on_the_results": {"notes": ["Part of In 5p lies far down, among the s bands, which pull its lower mark down to −15.0 eV, and can pull its centre too, which comes out at −4.99 eV, so neither is given as a value."]}, "run_times": {"this_property": ["Our DFT code, r²SCAN+rVV10 single point with density of states (16 atoms, 48 k-points, 448-point k-mesh for the density of states): 46 s on 16 vCPUs (Intel Xeon)."]}}